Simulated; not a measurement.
{"film": "amorphous Zn₂SiO₄", "guest": "Ta", "method": "Plane-wave PAW DFT in our DFT code, at Γ, in fixed periodic cells with one added atom of the guest. Many starts were proposed by a learned potential, and r²SCAN found every structure here, with a cutoff of 330 eV, coarse grids and a held total spin. Energies are single points at those structures, with a free spin and the program's search for lower electronic states, in r²SCAN, r²SCAN+rVV10 and PBEsol at 570 eV, and in HSE06 and DD-PBE0 at 510 eV. (The cutoffs are smooth, and the program's warnings quote their upper ends, 10% higher.) Another method may prefer another site, spin or path than r²SCAN's. DD-PBE0 is PBE0 with 1/ε∞ of exact exchange, here 0.32. A full shell with a wide gap was tested for a magnetic state only in r²SCAN. There is no spin–orbit coupling, and no thermal or zero-point term. A cell's highest filled and lowest empty Kohn–Sham levels are given where they lie at the guest, shifted for its images, which can put them outside the gap.", "cells": "The film is modelled by 5 periodic cells, with no surface, which were chosen from 8 for a low energy and a wide gap. They were quenched from the melt, with springs to keep hot anions from pairing: 5 by the learned potential NEP89, under 1 GPa, at a median of about 8 K/ps. The learned potential PET-MAD-S 1.6 then annealed each briefly and kept whichever of 320 or more local disturbances lowered it, and r²SCAN+rVV10 relaxed it to zero stress. This record uses 2 of them.", "check_against_measurements": "We found no measured energy of solution or charge level to check these against. Ten ions' bonds in silica, two silicate glasses and As₂Se₃ were a mean of 3.7% from those in X-ray absorption, and mostly too long, which missed our mark of 3%. The measured ions have compensating charges nearby, which these lack, and six are in a glass of another composition.", "known_errors": "Cells scatter by a median 0.14 eV, and in 10 trials another seed's first search moved the stablest energy by a mean of 0.15 eV (each about 6% of a typical one), and at worst by 0.65 eV. In cells four times as large, 9 energies at charge +1 moved by a mean of 0.02 eV (about 1%), 16 at +2 by 0.10 eV (2%), and 10 at higher charges by 0.25 eV (5%), and at worst by 0.53 eV. About a tenth of charged sites have a potential that is centred away from the guest, and can be further off. VASP's r²SCAN, at the same structures, differed from 21 energies of solution by a mean of 0.04 eV (1.5%). A search twice as hard found a site over 0.1 eV lower for 16 of 81 charges, and ended that much higher for 3. Real films have rarer and deeper sites, and other defects, than a few small cells do, and their density may differ.", "film_alone": {"atoms_in_a_cell": {"O": 64, "Si": 16, "Zn": 32}, "density_g_per_cm3": 4.56, "r²SCAN_permittivity_at_Γ_as_a_median_of_three_cells": {"static": 9.92, "optical": 3.15}, "gap_at_Γ_eV": {"r²SCAN": 2.85, "r²SCAN+rVV10": 2.79, "PBEsol": 2.27, "HSE06": 4.15, "DD-PBE0": 5.62}}, "definitions": "An energy of solution is that of moving one atom from its own crystal (bcc Ta, relaxed in each semilocal method on a dense mesh), or from the vacuum, to the lowest site found in a cell. Any electrons go to or from the middle of that method's gap. A real contact sets another Fermi level, and each eV higher adds the charge × 1 eV, so a negative energy needn't mean that the metal dissolves. A charge is the whole cell's, and needn't be the guest's oxidation state. Its images are corrected by Kumagai and Oba's scheme. Charges from 0 to +4 were tried. A learned potential relaxed over 100 starts in a cell, in its voids and its bonds, and at each charge r²SCAN relaxed the lowest few and some others. In cell 1 r²SCAN also started from low sites found there for Ga, Cu and Li. In cell 2 r²SCAN also started from low sites found there for W, Ti and Ir. The guest replaces no atom, so a slow reaction with the film could end lower. A charge has values only if r²SCAN leaves no loose electron, hole or spin in the film in at least half of the cells, though the film's own bonds may take up or give a pair of electrons. A level under 0 or over the gap lies in a band. Two of the film's atoms count as bonded up to 0.33 Å over their covalent radii's sum, unless both are Si, Ge, B or P and they share two or more N, O or C neighbours. A bond is listed as broken or made only if their distance also changes by over 0.5 Å, and a metal's contacts with metals, Si or Ge aren't listed.", "stablest_charge_at_mid-gap": {"r²SCAN": "+3", "r²SCAN+rVV10": "+3", "PBEsol": "+3", "HSE06": "+3", "DD-PBE0": "+3"}, "its_mean_energy_of_solution_eV": {"from_its_crystal": {"r²SCAN": -3.86, "r²SCAN+rVV10": -4.1, "PBEsol": -4.11}, "from_the_free_atom": {"r²SCAN": -11.78, "r²SCAN+rVV10": -12.41, "PBEsol": -13.04, "HSE06": -11.93, "DD-PBE0": -12.11}}, "references'_moments_μB": {"the_free_atom": 3.0}, "mean_charge_levels_over_the_valence_edge_eV": {"r²SCAN": {"+3/+1": 2.11}, "r²SCAN+rVV10": {"+3/+1": 2.1}, "PBEsol": {"+3/+1": 1.88}, "HSE06": {"+3/+1": 3.16}, "DD-PBE0": {"+3/+1": 4.02}}, "methods_agree_on": {"the_stablest_charge": true, "the_sign_from_its_crystal": true, "the_sign_from_the_free_atom": true}, "by_charge": {"+1": {"mean_from_its_crystal_eV": {"r²SCAN": -2.48, "r²SCAN+rVV10": -2.69, "PBEsol": -2.62}, "mean_from_the_free_atom_eV": {"r²SCAN": -10.4, "r²SCAN+rVV10": -10.99, "PBEsol": -11.56, "HSE06": -9.76, "DD-PBE0": -9.69}, "r²SCAN_lowest_sites": {"cell 1": {"from_its_crystal_eV": -1.84, "charge_correction_in_that_eV": 0.2, "film's_bonds_changed": {"broken": {"Zn–O": 46}, "made": {"Zn–O": 29}}, "neighbours_Å": "O 1.85, O 1.89, O 2.02, O 2.03, O 2.04, O 2.26", "guest's_Bader_charge_e": 3.03, "cell's_moment_μB": 0, "atoms_within_3.6_Å_of_the_guest_xyz": "O -0.53 0.94 -1.51; O 0.78 -1.46 -0.90; O -0.06 1.26 1.58; O 1.94 0.56 0.23; O -1.98 -0.25 0.43; O 0.12 -1.45 1.73; Zn 2.27 -1.27 1.79; Zn -1.01 0.17 3.01; Zn -1.05 -0.26 -3.07; O -1.91 -2.04 -1.77; Si 3.12 1.12 -0.72; Si -3.24 0.76 0.72; Zn -1.26 2.84 1.44; Zn -2.70 -2.13 -0.02; Si 1.82 -2.58 -1.51; Zn 1.56 1.83 2.57"}, "cell 2": {"from_its_crystal_eV": -3.12, "charge_correction_in_that_eV": 0.27, "film's_bonds_changed": {"broken": {"Zn–O": 45, "Si–O": 2}, "made": {"Si–O": 2, "Zn–O": 33}}, "neighbours_Å": "O 1.86, O 1.90, O 2.00, O 2.01, O 2.05, O 2.09", "guest's_Bader_charge_e": 3.07, "cell's_moment_μB": 0, "atoms_within_3.6_Å_of_the_guest_xyz": "O -0.77 -1.64 0.41; O -1.22 0.30 -1.42; O -1.24 1.01 1.19; O 1.49 -0.23 -1.32; O 1.29 -0.53 1.51; O 0.92 1.83 0.41; Si -0.20 2.25 1.53; Zn 2.68 -1.09 0.03; Si -1.92 -0.34 -2.75; Si -1.59 -2.86 1.15; Zn -3.18 1.45 0.30; O 2.00 -2.90 -0.14; Si 1.58 -0.91 3.09"}}}, "+3": {"mean_from_its_crystal_eV": {"r²SCAN": -3.86, "r²SCAN+rVV10": -4.1, "PBEsol": -4.11}, "mean_from_the_free_atom_eV": {"r²SCAN": -11.78, "r²SCAN+rVV10": -12.41, "PBEsol": -13.04, "HSE06": -11.93, "DD-PBE0": -12.11}, "r²SCAN_lowest_sites": {"cell 1": {"from_its_crystal_eV": -3.29, "charge_correction_in_that_eV": 1.5, "film's_bonds_changed": {"broken": {"Zn–O": 20, "Si–O": 1}, "made": {"Zn–O": 15, "Si–O": 1}}, "neighbours_Å": "O 1.84, O 1.90, O 1.90, O 1.94, O 2.06", "guest's_Bader_charge_e": 2.98, "cell's_moment_μB": 0, "atoms_within_3.6_Å_of_the_guest_xyz": "O -0.89 -1.18 -1.10; O -1.16 1.40 0.52; O 1.83 -0.48 0.14; O -0.19 -0.66 1.81; O 0.41 1.20 -1.62; Zn -1.60 0.83 2.40; O 1.55 2.60 0.27; Si 0.79 2.75 -1.15; Zn -2.48 -0.33 -1.92; Zn -0.34 -3.05 -1.01; Zn 1.34 -0.16 2.96; Si 3.23 -0.36 -0.64; Zn -2.20 2.41 -0.82; Zn 0.99 0.14 -3.24; O 1.27 -3.25 0.06; O -2.61 -2.18 1.18"}, "cell 2": {"from_its_crystal_eV": -4.43, "charge_correction_in_that_eV": 1.29, "film's_bonds_changed": {"broken": {"Zn–O": 38}, "made": {"Zn–O": 31}}, "neighbours_Å": "O 1.93, O 1.96, O 1.97, O 2.00, O 2.01, O 2.08", "guest's_Bader_charge_e": 3.07, "cell's_moment_μB": 0, "atoms_within_3.6_Å_of_the_guest_xyz": "O 0.43 -1.82 -0.50; O 1.16 0.65 -1.44; O -1.30 -0.14 1.47; O -1.60 0.24 -1.17; O 1.51 -0.39 1.27; O 0.41 1.98 0.46; Si 1.24 2.22 -0.96; Zn -0.47 0.86 2.98; Zn 2.55 -1.84 0.15; Zn -3.04 0.75 0.47; Si 0.08 -3.05 -1.52; Si 2.35 0.26 2.52; Si -2.14 -0.02 -2.72; Zn -1.92 -1.95 2.17"}}}}, "charges_with_no_value": {"0": "In r²SCAN an electron lies in the film, away from the guest, in most or all of the cells.", "+2": "In r²SCAN an electron lies in the film, away from the guest, in most or all of the cells.", "+4": "In r²SCAN an electron lies in the film, away from the guest, in most or all of the cells."}, "doubts": ["Some of these results are doubtful; see the notes after them."], "notes_on_the_results": {"doubts": ["At charge +3 in cell 2, in r²SCAN, r²SCAN+rVV10, PBEsol and HSE06, an electron lies in the film, away from the guest."]}, "run_times": ["the guest's starting places, by geometry alone, 2 runs: 5 to 6 s each on 4 vCPUs (AMD EPYC 9755).", "relaxations with a learned potential, and not DFT, 20 runs (113 atoms): 7 to 23 s each on one shared H100.", "relaxations at each charge, in r²SCAN at the searches' cutoff, in our DFT code, 2 runs (113 atoms): 147 to 222 s each on one H100.", "relaxations at each charge, in r²SCAN at the searches' cutoff, in our DFT code, 8 runs (113 atoms): 378 to 1,144 s each on 4 vCPUs (AMD EPYC, AMD EPYC 9755).", "single points in r²SCAN, then r²SCAN+rVV10, then PBEsol, with the search for lower states, in our DFT code, 8 runs (112 to 113 atoms): 65 to 270 s each on 8 vCPUs (AMD EPYC, AMD EPYC 9755).", "single points in HSE06, then DD-PBE0, with the search for lower states, in our DFT code, 2 runs (112 atoms): 13 to 15 s each on one H200.", "relaxations of the film with the guest taken out, in r²SCAN at the searches' cutoff, in our DFT code, 2 runs (112 atoms): 599 to 999 s each on 4 vCPUs (AMD EPYC 9755).", "single points in r²SCAN, with the search for lower states, in our DFT code, 2 runs (112 atoms): 98 to 157 s each on 8 vCPUs (AMD EPYC 9755).", "single points in HSE06, then DD-PBE0, with the search for lower states, in our DFT code, 6 runs (113 atoms): 30 to 47 s each on one H100.", "the free atom in r²SCAN, in our DFT code (1 atoms): 185 s on 8 vCPUs (Intel Xeon).", "the free atom in r²SCAN+rVV10, in our DFT code (1 atoms): 312 s on 8 vCPUs (Intel Xeon).", "the free atom in PBEsol, in our DFT code (1 atoms): 91 s on 8 vCPUs (AMD EPYC).", "the free atom in HSE06, in our DFT code (1 atoms): 146 s on 8 vCPUs (AMD EPYC).", "the free atom in DD-PBE0, in our DFT code (1 atoms): 240 s on 8 vCPUs (AMD EPYC 9755).", "the guest's own crystal, relaxed in r²SCAN, in our DFT code (1 atoms): 25 s on 8 vCPUs (Intel Xeon).", "the guest's own crystal, relaxed in r²SCAN+rVV10, in our DFT code (1 atoms): 25 s on 8 vCPUs (Intel Xeon).", "the guest's own crystal, relaxed in PBEsol, in our DFT code (1 atoms): 19 s on 8 vCPUs (AMD EPYC)."]}